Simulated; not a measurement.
{"formula": "Ba6Bi3As", "space_group": "P2_1/c", "property": "spin–orbit splittings at the band edges", "method": {"name": "r²SCAN with spin–orbit coupling", "program": "dft", "known_error": "In our tests on 11 semiconductors with no atom heavier than tellurium, r²SCAN's split-off energies were typically 5% under the measured ones (in Carrier and Wei, arXiv:cond-mat/0403409), while its gaps are usually too narrow, and its spin splittings have had only one test against measurement (Sakano et al., arXiv:1205.3005)."}, "notes": ["The bands, and so the gap, were made self-consistent with spin–orbit coupling, with no atom moved.", "The crystal has an inversion, which with time reversal keeps every level twofold, so no band's spins are split.", "Coordinates of k are in the reciprocal axes of the conventional cell.", "The remaining notes are on the crystal's structure and ground state.", "The ground state's two gaps alone don't show whether spin–orbit coupling has inverted the bands.", "Without spin–orbit coupling, the gap in r²SCAN+rVV10 of a compound of Pb, Bi or Po can be far wider than the real one, as it is in PbTe and Bi₂Te₃.", "With spin–orbit coupling a gap in r²SCAN+rVV10 is usually too narrow, unless the bands are inverted, so it needn't be nearer the real one than the gap without."], "caution": "Some of these results are doubtful; see the notes after them.", "values": {"r²SCAN_gap_without_the_coupling_eV": 0.86, "r²SCAN_gap_with_the_coupling_eV": 0.58, "valence_top_at": "zone-boundary point k = (0.5, 0.5, −0.5)", "conduction_bottom_at": "Γ", "valence_spin_splitting_meV": 0, "valence_spin_splitting_coefficient_α_eV_Å": 0, "conduction_spin_splitting_meV": 0, "conduction_spin_splitting_coefficient_α_eV_Å": 0}, "structure": {"cell": {"a": 8.513, "b": 9.192, "c": 14.72, "beta": 125.18}, "sites": [["Ba", "4e", 0.1255, 0.1798, 0.4328], ["Ba", "4e", 0.2545, 0.6956, 0.4286], ["Ba", "4e", 0.4047, 0.0732, 0.2588], ["Bi", "2a", 0, 0, 0], ["Bi", "4e", 0.2207, 0.0816, 0.749], ["As", "2d", 0.5, 0, 0.5]], "relaxed_in": "r²SCAN+rVV10", "starting_structure": "a calculated one from the Alexandria database"}, "ground_state": {"method": "r²SCAN+rVV10", "program": "dft", "energy_above_hull_meV_per_atom": 62, "magnetic_order": "none"}, "notes_on_the_results": {"notes": ["In so narrow a gap the coupling may have inverted the bands, which this calculation doesn't check.", "Without the coupling, the valence edge at Γ has three levels within 129 meV. With it, the second pair of levels there lies 78 meV lower than the first, and the third 240 meV lower. The closest fit to one threefold level has a split-off energy of 176 meV. That doesn't count as a value, since without the coupling another level lies only 52 meV beyond them, and may be among those pairs.", "Without the coupling, the conduction edge isn't a threefold level that lies clear of the other bands, so it gets no split-off energy."]}, "run_times": {"this_property": ["r²SCAN single point (20 atoms, 12 k-points): 28 s on 4 vCPUs (AMD EPYC).", "r²SCAN single point (20 atoms, 48 k-points): 16 s on 16 vCPUs (AMD EPYC).", "r²SCAN single point with band energies, 2 runs (20 atoms, 24 k-points): 21 s (bands at 21 k-points) and 43 s (bands at 78 k-points) on 16 vCPUs (AMD EPYC).", "r²SCAN+SOC single point with band energies (20 atoms, 24 k-points, with a search for the band edges over many further k-points): 59 s on 16 vCPUs (AMD EPYC).", "Together these used 39 vCPU-minutes."]}}